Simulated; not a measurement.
{"material": "amorphous Al₀.₈Er₀.₂O₁.₅ on SiGe₃", "family": "amorphous insulators on silicon, germanium and other cubic channels", "design": {"channel": "SiGe3", "host": "Al", "guest": "Er", "share": 0.2, "nitrogen": 0}, "what": "one periodic stack of amorphous Al₀.₈Er₀.₂O₁.₅ and SiGe₃(001), with two interfaces", "formula": "Al45Er11Ge64O100Si24", "method": "A stack is periodic, with two abrupt interfaces on SiGe₃(001), and has no native oxide, interlayer, hydrogen or fixed charge. The insulator has just enough extra anions to take the electrons of the faces' cut bonds. The channel is an unstrained, ordered cell of eight atoms, and not a random alloy. The insulator was melted and quenched between the faces by the learned potential PET-MAD, with every mass set to 25 u, under restraints that keep the channel whole, its back bonds free of anions, the anions apart and the film unpolarised. Then r²SCAN relaxed it for up to about eight steps at one k-point, with the channel's inner planes held, and lined up the two sides by the potentials at their atoms. The insulator's edges are medians over 6 cells of the glass alone, which PET-MAD quenched and r²SCAN relaxed. They are from PBE0 with 1/ε∞ of exact exchange, in one snapshot of PET-MAD's zero-point and 300 K vibrations. The channel's edges are HSE06's at r²SCAN's lattice, with the valence edge raised as spin–orbit coupling raises r²SCAN's. The code is our DFT code, but for the channel's lattice and spin–orbit shift and the glass's ε∞, which are VASP's.", "check_against_measurements": {"summary": "This method failed its check, against internal photoemission from one group on 12 channels and photoemission from seven groups on silicon. Between channels, a change in the insulator's conduction edge over the channel's valence edge was 0.68 eV off (root mean square), where 0.5 was allowed and predicting no change gives 0.70. A change of insulator was 0.69 eV off for electrons, against 0.64, and 0.87 for holes, against 0.92. Without silica, both were about twice as far off as predicting no change. Against internal photoemission, the conduction edges of insulators other than silica lay 0.5 eV too low on silicon, on average, and 0.5 eV too high on germanium. Barriers for holes were 0.7 eV too high on average, and Al₂O₃'s and HfO₂'s on silicon 0.9 to 2.3 eV too high. Nine of the alloy channels weren't compared, SiGe among them. The channel's gap, which the barrier for electrons subtracts, is unchecked, as are the density, the permittivity and the bonds.", "properties": {}}, "known_limit": "Where our DFT code holds a lanthanide's 4f shell in the core, it uses pslibrary's PAW files with an added f projector. That projector was set by agreement with VASP, so a repeat in VASP isn't wholly independent.", "caveats": ["The potential feels no long-range field, and it sets where the ions near the interface end up, and so the interface's dipole. Melting eight pairs again in r²SCAN moved their mean barriers by up to 0.7 eV, and the standard errors leave that out.", "A stack has a gap if r²SCAN gives it over 0.3 eV at its one k-point. The others are averaged in, and the mean is unsound if they are the majority.", "The learned potential treated Er as Y. DFT has Er with its 4f shell in the core, so the edges leave out any 4f levels.", "By our own rule, a cell is partly crystallised if its cations' strongest Bragg peak is over half a perfect crystal's. Glassy ones have 0.15 to 0.4 of it, and some lie between.", "The hybrid's gaps of these glasses can miss those of real films by about 2 eV either way. Silica's is 9.9 eV against a measured 8.9 (Afanas'ev and Stesmans, 2000)."], "this_stack": {"electron_barrier_ev": 2.524, "hole_barrier_ev": 3.486, "r2scan_gap_at_one_k_point_ev": 0.314}, "mean_of_all_stacks": {"electron_barrier_ev": 2.297, "hole_barrier_ev": 3.719, "percent_with_a_gap": 90.0}, "partly_crystallised": false, "strongest_bragg_peak_of_the_cations": 0.233, "mean_atom_of_the_channel_faces": {"bonds_to_insulator_anions": 2.062, "bonds_to_insulator_cations": 0.125, "bonds_along_the_face": 0.0, "share_with_under_four_bonds": 0.125}, "largest_force_left_ev_angstrom": 0.168, "quench_ps": 13.8, "structure_from_learned_potential": {"lattice_angstrom": [[11.229, 0.0, 0.0], [0.0, 11.229, 0.0], [0.0, 0.0, 31.453]], "sites_fractional": [["Ge", 0.0291, 0.0317, 0.4365], ["Ge", 0.2371, 0.2359, 0.4296], ["Ge", 0.0278, 0.5017, 0.4422], ["Ge", 0.2171, 0.7406, 0.446], ["Ge", 0.5379, 0.0133, 0.457], ["Ge", 0.7427, 0.2439, 0.4488], ["Ge", 0.5235, 0.5138, 0.4471], ["Ge", 0.736, 0.7253, 0.4427], ["Ge", 0.3857, 0.1036, 0.4031], ["Ge", 0.3717, 0.6259, 0.4059], ["Ge", 0.8681, 0.128, 0.4002], ["Ge", 0.8713, 0.6071, 0.4013], ["Si", 0.1254, 0.3758, 0.3914], ["Si", 0.1227, 0.8755, 0.3967], ["Si", 0.6313, 0.3763, 0.4023], ["Si", 0.6263, 0.8729, 0.4038], ["Si", 0.2525, 0.9942, 0.3565], ["Si", 0.2546, 0.5044, 0.3562], ["Si", 0.7466, 0.996, 0.3584], ["Si", 0.7476, 0.4934, 0.3563], ["Ge", 0.9938, 0.2498, 0.3546], ["Ge", 0.9936, 0.7455, 0.3576], ["Ge", 0.5021, 0.2479, 0.3597], ["Ge", 0.4968, 0.7527, 0.3595], ["Ge", 0.1264, 0.1236, 0.3124], ["Ge", 0.3736, 0.3764, 0.3124], ["Ge", 0.1264, 0.6236, 0.3124], ["Ge", 0.3736, 0.8764, 0.3124], ["Ge", 0.6264, 0.1236, 0.3124], ["Ge", 0.8736, 0.3764, 0.3124], ["Ge", 0.6264, 0.6236, 0.3124], ["Ge", 0.8736, 0.8764, 0.3124], ["Ge", 0.0014, 0.9986, 0.2668], ["Ge", 0.2486, 0.2514, 0.2668], ["Ge", 0.0014, 0.4986, 0.2668], ["Ge", 0.2486, 0.7514, 0.2668], ["Ge", 0.5014, 0.9986, 0.2668], ["Ge", 0.7486, 0.2514, 0.2668], ["Ge", 0.5014, 0.4986, 0.2668], ["Ge", 0.7486, 0.7514, 0.2668], ["Ge", 0.3736, 0.1236, 0.2221], ["Ge", 0.3736, 0.6236, 0.2221], ["Ge", 0.8736, 0.1236, 0.2221], ["Ge", 0.8736, 0.6236, 0.2221], ["Si", 0.1264, 0.3764, 0.2221], ["Si", 0.1264, 0.8764, 0.2221], ["Si", 0.6264, 0.3764, 0.2221], ["Si", 0.6264, 0.8764, 0.2221], ["Si", 0.2486, 0.9986, 0.1785], ["Si", 0.2486, 0.4986, 0.1785], ["Si", 0.7486, 0.9986, 0.1785], ["Si", 0.7486, 0.4986, 0.1785], ["Ge", 0.0014, 0.2514, 0.1785], ["Ge", 0.0014, 0.7514, 0.1785], ["Ge", 0.5014, 0.2514, 0.1785], ["Ge", 0.5014, 0.7514, 0.1785], ["Ge", 0.1264, 0.1236, 0.1339], ["Ge", 0.3736, 0.3764, 0.1339], ["Ge", 0.1264, 0.6236, 0.1339], ["Ge", 0.3736, 0.8764, 0.1339], ["Ge", 0.6264, 0.1236, 0.1339], ["Ge", 0.8736, 0.3764, 0.1339], ["Ge", 0.6264, 0.6236, 0.1339], ["Ge", 0.8736, 0.8764, 0.1339], ["Ge", 0.9987, 0.999, 0.0864], ["Ge", 0.2536, 0.2512, 0.0897], ["Ge", 0.0018, 0.496, 0.0876], ["Ge", 0.2464, 0.7589, 0.0878], ["Ge", 0.5049, 0.9932, 0.0895], ["Ge", 0.757, 0.2558, 0.0842], ["Ge", 0.5066, 0.5015, 0.0843], ["Ge", 0.7502, 0.7495, 0.0858], ["Ge", 0.3814, 0.1226, 0.0481], ["Ge", 0.3707, 0.6316, 0.0437], ["Ge", 0.8853, 0.1284, 0.0381], ["Ge", 0.8657, 0.6089, 0.0417], ["Si", 0.1362, 0.3729, 0.0446], ["Si", 0.1319, 0.8882, 0.0407], ["Si", 0.6459, 0.3926, 0.0362], ["Si", 0.6237, 0.8794, 0.0409], ["Si", 0.2675, 0.0227, 0.9949], ["Si", 0.2393, 0.5168, 0.001], ["Si", 0.7319, 0.0205, 0.9992], ["Si", 0.7059, 0.4821, 0.966], ["Ge", 0.0761, 0.2013, 0.0008], ["Ge", 0.0279, 0.7216, 0.004], ["Ge", 0.5283, 0.2294, 0.0064], ["Ge", 0.4583, 0.788, 0.9958], ["O", 0.4434, 0.9681, 0.784], ["O", 0.1147, 0.6652, 0.7405], ["Al", 0.8965, 0.3914, 0.5368], ["O", 0.3737, 0.4966, 0.7973], ["O", 0.0324, 0.8122, 0.8096], ["Al", 0.8601, 0.9892, 0.9116], ["Al", 0.262, 0.1336, 0.5749], ["Al", 0.0045, 0.5174, 0.8488], ["O", 0.3228, 0.4783, 0.9623], ["O", 0.244, 0.9233, 0.6442], ["Er", 0.6951, 0.2791, 0.8781], ["Al", 0.6948, 0.156, 0.6925], ["Al", 0.0049, 0.2176, 0.6136], ["Al", 0.1203, 0.4943, 0.5345], ["Al", 0.8756, 0.8822, 0.5154], ["O", 0.3417, 0.8178, 0.5764], ["O", 0.0057, 0.0466, 0.8218], ["Al", 0.0917, 0.3454, 0.775], ["O", 0.4836, 0.9667, 0.6641], ["O", 0.6034, 0.6341, 0.5681], ["Al", 0.892, 0.8113, 0.7824], ["O", 0.0155, 0.4426, 0.5718], ["Al", 0.2744, 0.1588, 0.8176], ["O", 0.5339, 0.1594, 0.8988], ["O", 0.1344, 0.5815, 0.8276], ["O", 0.4426, 0.7314, 0.6461], ["Al", 0.3001, 0.4504, 0.5982], ["Al", 0.828, 0.729, 0.6599], ["O", 0.5731, 0.118, 0.7284], ["O", 0.1314, 0.6043, 0.9863], ["Al", 0.93, 0.2988, 0.7132], ["O", 0.6202, 0.4035, 0.9335], ["O", 0.374, 0.2034, 0.5351], ["O", 0.3092, 0.3418, 0.461], ["Er", 0.8372, 0.7052, 0.9168], ["O", 0.1691, 0.6304, 0.5517], ["Al", 0.4702, 0.1162, 0.6823], ["Al", 0.1111, 0.9252, 0.5204], ["Al", 0.6266, 0.908, 0.6517], ["O", 0.5473, 0.6925, 0.8033], ["O", 0.0173, 0.2143, 0.7554], ["Al", 0.4126, 0.6462, 0.7812], ["O", 0.8933, 0.2496, 0.5713], ["Al", 0.038, 0.9214, 0.8597], ["O", 0.2245, 0.3513, 0.7446], ["O", 0.3848, 0.3488, 0.6287], ["Er", 0.2177, 0.3145, 0.6743], ["Er", 0.7313, 0.601, 0.8163], ["Al", 0.5374, 0.6699, 0.6872], ["O", 0.4702, 0.7669, 0.9391], ["Er", 0.0107, 0.2151, 0.8665], ["O", 0.0155, 0.435, 0.7322], ["Al", 0.8249, 0.345, 0.795], ["O", 0.0552, 0.2847, 0.9533], ["Al", 0.9766, 0.5866, 0.7327], ["O", 0.3161, 0.1344, 0.6894], ["O", 0.6685, 0.7604, 0.6747], ["O", 0.4309, 0.6573, 0.7262], ["O", 0.7864, 0.0101, 0.5341], ["O", 0.3951, 0.675, 0.5037], ["O", 0.8032, 0.5142, 0.5362], ["O", 0.5941, 0.8992, 0.5974], ["Al", 0.4946, 0.5869, 0.5302], ["O", 0.3199, 0.0992, 0.8668], ["O", 0.9024, 0.6106, 0.685], ["O", 0.8458, 0.817, 0.4648], ["O", 0.6308, 0.1752, 0.5623], ["O", 0.4059, 0.5505, 0.5782], ["O", 0.4884, 0.4479, 0.5009], ["O", 0.9694, 0.4048, 0.8113], ["Al", 0.9602, 0.3923, 0.9328], ["Al", 0.3817, 0.1848, 0.9128], ["O", 1.0, 0.0506, 0.9024], ["Er", 0.2488, 0.723, 0.6844], ["O", 0.3587, 0.3301, 0.8932], ["O", 0.8497, 0.1645, 0.6981], ["O", 0.8365, 0.2188, 0.8267], ["Al", 0.2849, 0.7275, 0.5383], ["O", 0.9995, 0.8473, 0.5492], ["Al", 0.5508, 0.6523, 0.9147], ["O", 0.8651, 0.2977, 0.9044], ["O", 0.444, 0.3747, 0.7147], ["O", 0.1695, 0.0223, 0.556], ["O", 0.2662, 0.8839, 0.7234], ["O", 0.1041, 0.7184, 0.6423], ["O", 0.7269, 0.0149, 0.6684], ["Al", 0.047, 0.0543, 0.7633], ["O", 0.7094, 0.4157, 0.8247], ["O", 0.1673, 0.2211, 0.6071], ["O", 0.071, 0.0294, 0.7055], ["O", 0.7437, 0.0543, 0.8811], ["O", 0.9033, 0.9534, 0.7561], ["O", 0.6159, 0.1091, 0.8177], ["O", 0.2982, 0.0789, 0.9468], ["Al", 0.6599, 0.9158, 0.5484], ["O", 0.6259, 0.624, 0.4701], ["O", 0.1346, 0.1388, 0.4561], ["O", 0.126, 0.616, 0.4606], ["O", 0.6619, 0.619, 0.9549], ["Al", 0.5034, 0.3767, 0.6644], ["O", 0.0172, 0.434, 0.4938], ["O", 0.579, 0.2321, 0.6621], ["O", 0.2054, 0.4914, 0.6403], ["O", 0.3375, 0.893, 0.9827], ["Al", 0.1422, 0.707, 0.7945], ["O", 0.2089, 0.0427, 0.7835], ["Er", 0.3333, 0.9175, 0.9026], ["O", 0.9948, 0.9782, 0.4876], ["O", 0.6232, 0.1461, 0.4617], ["O", 0.8487, 0.4905, 0.9534], ["Al", 0.5062, 0.1068, 0.7787], ["O", 0.3998, 0.2238, 0.7889], ["O", 0.2514, 0.4058, 0.5454], ["Al", 0.3707, 0.3667, 0.7624], ["Al", 0.5046, 0.6239, 0.6112], ["Al", 0.3619, 0.3456, 0.5118], ["Al", 0.5893, 0.0461, 0.869], ["O", 0.6553, 0.705, 0.8761], ["Al", 0.6037, 0.8081, 0.8351], ["Al", 0.3905, 0.9109, 0.6168], ["O", 0.8739, 0.6584, 0.7689], ["Er", 0.2766, 0.4727, 0.8618], ["Al", 0.4431, 0.4126, 0.9329], ["O", 0.894, 0.8637, 0.8792], ["O", 0.7442, 0.8358, 0.8082], ["Al", 0.2221, 0.0056, 0.6916], ["Er", 0.0162, 0.5522, 0.6287], ["O", 0.1789, 0.8718, 0.8747], ["O", 0.4523, 0.5425, 0.8969], ["O", 0.7522, 0.7911, 0.5375], ["O", 0.8801, 0.6, 0.8614], ["O", 0.7978, 0.3461, 0.7413], ["O", 0.6337, 0.1208, 0.9847], ["Al", 0.7764, 0.1669, 0.5453], ["O", 0.9042, 0.8648, 0.6621], ["O", 0.4403, 0.2723, 0.9623], ["O", 0.521, 0.9083, 0.8657], ["O", 0.2956, 0.756, 0.7949], ["O", 0.5548, 0.5321, 0.6556], ["Er", 0.0598, 0.8905, 0.6141], ["O", 0.0054, 0.3143, 0.6602], ["O", 0.1743, 0.2843, 0.8242], ["O", 0.7888, 0.9503, 0.959], ["O", 0.3957, 0.0607, 0.5934], ["Er", 0.8025, 0.0396, 0.81], ["Al", 0.305, 0.9123, 0.7756], ["Al", 0.901, 0.0199, 0.6768], ["O", 0.5366, 0.9843, 0.5155], ["Al", 0.4958, 0.1117, 0.5533], ["O", 0.9696, 0.0691, 0.6278], ["O", 0.0631, 0.4431, 0.8928], ["O", 0.2141, 0.8244, 0.4958], ["Al", 0.7623, 0.6448, 0.5613], ["O", 0.8397, 0.6648, 0.609], ["O", 0.8055, 0.2719, 0.5001], ["O", 0.9776, 0.7654, 0.9547]]}, "structure_after_r2scan": {"lattice_angstrom": [[11.229, 0.0, 0.0], [0.0, 11.229, 0.0], [0.0, 0.0, 31.453]], "sites_fractional": [["Ge", 0.0311, 0.0244, 0.4388], ["Ge", 0.2309, 0.2316, 0.4303], ["Ge", 0.024, 0.498, 0.4432], ["Ge", 0.2357, 0.7173, 0.4586], ["Ge", 0.5322, 0.0163, 0.4559], ["Ge", 0.74, 0.2385, 0.4491], ["Ge", 0.516, 0.5039, 0.4455], ["Ge", 0.7287, 0.724, 0.4455], ["Ge", 0.3812, 0.1035, 0.403], ["Ge", 0.3659, 0.6152, 0.4043], ["Ge", 0.8695, 0.1205, 0.4021], ["Ge", 0.8702, 0.6099, 0.4033], ["Si", 0.1208, 0.3716, 0.3921], ["Si", 0.135, 0.8643, 0.4042], ["Si", 0.6347, 0.3734, 0.4025], ["Si", 0.6221, 0.8706, 0.4051], ["Si", 0.2496, 0.9886, 0.3578], ["Si", 0.2491, 0.4985, 0.3552], ["Si", 0.7449, 0.9939, 0.3587], ["Si", 0.7494, 0.4947, 0.3564], ["Ge", 0.9896, 0.2461, 0.3548], ["Ge", 0.9986, 0.7487, 0.3597], ["Ge", 0.5016, 0.2469, 0.3596], ["Ge", 0.4936, 0.7493, 0.3597], ["Ge", 0.1264, 0.1236, 0.3124], ["Ge", 0.3736, 0.3764, 0.3124], ["Ge", 0.1264, 0.6236, 0.3124], ["Ge", 0.3736, 0.8764, 0.3124], ["Ge", 0.6264, 0.1236, 0.3124], ["Ge", 0.8736, 0.3764, 0.3124], ["Ge", 0.6264, 0.6236, 0.3124], ["Ge", 0.8736, 0.8764, 0.3124], ["Ge", 0.0014, 0.9986, 0.2668], ["Ge", 0.2486, 0.2514, 0.2668], ["Ge", 0.0014, 0.4986, 0.2668], ["Ge", 0.2486, 0.7514, 0.2668], ["Ge", 0.5014, 0.9986, 0.2668], ["Ge", 0.7486, 0.2514, 0.2668], ["Ge", 0.5014, 0.4986, 0.2668], ["Ge", 0.7486, 0.7514, 0.2668], ["Ge", 0.3736, 0.1236, 0.2221], ["Ge", 0.3736, 0.6236, 0.2221], ["Ge", 0.8736, 0.1236, 0.2221], ["Ge", 0.8736, 0.6236, 0.2221], ["Si", 0.1264, 0.3764, 0.2221], ["Si", 0.1264, 0.8764, 0.2221], ["Si", 0.6264, 0.3764, 0.2221], ["Si", 0.6264, 0.8764, 0.2221], ["Si", 0.2486, 0.9986, 0.1785], ["Si", 0.2486, 0.4986, 0.1785], ["Si", 0.7486, 0.9986, 0.1785], ["Si", 0.7486, 0.4986, 0.1785], ["Ge", 0.0014, 0.2514, 0.1785], ["Ge", 0.0014, 0.7514, 0.1785], ["Ge", 0.5014, 0.2514, 0.1785], ["Ge", 0.5014, 0.7514, 0.1785], ["Ge", 0.1264, 0.1236, 0.1339], ["Ge", 0.3736, 0.3764, 0.1339], ["Ge", 0.1264, 0.6236, 0.1339], ["Ge", 0.3736, 0.8764, 0.1339], ["Ge", 0.6264, 0.1236, 0.1339], ["Ge", 0.8736, 0.3764, 0.1339], ["Ge", 0.6264, 0.6236, 0.1339], ["Ge", 0.8736, 0.8764, 0.1339], ["Ge", 0.9945, 0.9999, 0.087], ["Ge", 0.253, 0.2525, 0.0904], ["Ge", 0.004, 0.4915, 0.0883], ["Ge", 0.2425, 0.7626, 0.088], ["Ge", 0.5019, 0.9961, 0.0889], ["Ge", 0.7522, 0.2593, 0.084], ["Ge", 0.5025, 0.5054, 0.0849], ["Ge", 0.7414, 0.7539, 0.0856], ["Ge", 0.3775, 0.1262, 0.0471], ["Ge", 0.369, 0.6386, 0.0443], ["Ge", 0.8783, 0.1273, 0.0394], ["Ge", 0.887, 0.6319, 0.0478], ["Si", 0.139, 0.3741, 0.0448], ["Si", 0.1255, 0.8904, 0.0405], ["Si", 0.6347, 0.3963, 0.0354], ["Si", 0.6187, 0.8838, 0.0385], ["Si", 0.2602, 0.03, 0.9942], ["Si", 0.2398, 0.5225, 0.0028], ["Si", 0.7258, 0.0274, 0.9981], ["Si", 0.6904, 0.4866, 0.9641], ["Ge", 0.063, 0.2067, 0.0035], ["Ge", 0.0315, 0.7272, 0.0011], ["Ge", 0.5197, 0.2353, 0.0052], ["Ge", 0.4497, 0.795, 0.9946], ["O", 0.4252, 0.9832, 0.7833], ["O", 0.1004, 0.6725, 0.741], ["Al", 0.8766, 0.3983, 0.5376], ["O", 0.3587, 0.5052, 0.7955], ["O", 0.0165, 0.8221, 0.8076], ["Al", 0.8468, 0.9995, 0.9075], ["Al", 0.2453, 0.1367, 0.5757], ["Al", 0.9908, 0.5226, 0.8498], ["O", 0.3263, 0.4857, 0.965], ["O", 0.2302, 0.9395, 0.6428], ["Er", 0.6794, 0.2863, 0.8737], ["Al", 0.678, 0.1738, 0.6917], ["Al", 0.9878, 0.2244, 0.6154], ["Al", 0.0998, 0.5056, 0.531], ["Al", 0.8615, 0.886, 0.5177], ["O", 0.3616, 0.8055, 0.5784], ["O", 0.9771, 0.0524, 0.8183], ["Al", 0.075, 0.3556, 0.7739], ["O", 0.4704, 0.9863, 0.664], ["O", 0.5754, 0.6523, 0.5647], ["Al", 0.8766, 0.8232, 0.7797], ["O", 0.9962, 0.4548, 0.5701], ["Al", 0.2592, 0.1687, 0.817], ["O", 0.5253, 0.1667, 0.8977], ["O", 0.1208, 0.5902, 0.8295], ["O", 0.4181, 0.7592, 0.6503], ["Al", 0.2777, 0.4692, 0.596], ["Al", 0.8096, 0.7359, 0.6591], ["O", 0.556, 0.1367, 0.7275], ["O", 0.133, 0.6095, 0.9867], ["Al", 0.9143, 0.3079, 0.7131], ["O", 0.6067, 0.4091, 0.9309], ["O", 0.355, 0.21, 0.5359], ["O", 0.3001, 0.3416, 0.4607], ["Er", 0.8237, 0.7144, 0.9149], ["O", 0.142, 0.6328, 0.5607], ["Al", 0.4545, 0.1363, 0.6812], ["Al", 0.0945, 0.9213, 0.5249], ["Al", 0.6112, 0.919, 0.6534], ["O", 0.5357, 0.7, 0.803], ["O", 0.9997, 0.2235, 0.7564], ["Al", 0.4002, 0.6558, 0.7803], ["O", 0.875, 0.2578, 0.5736], ["Al", 0.0222, 0.9314, 0.857], ["O", 0.205, 0.3637, 0.7427], ["O", 0.3643, 0.3637, 0.624], ["Er", 0.2015, 0.3283, 0.6721], ["Er", 0.7205, 0.6133, 0.8159], ["Al", 0.5169, 0.677, 0.6841], ["O", 0.4585, 0.7749, 0.9379], ["Er", 0.9848, 0.2245, 0.8593], ["O", 0.9941, 0.4447, 0.7337], ["Al", 0.8071, 0.3599, 0.7926], ["O", 0.0278, 0.2927, 0.9589], ["Al", 0.9616, 0.5965, 0.7306], ["O", 0.3, 0.1503, 0.6888], ["O", 0.6508, 0.769, 0.6752], ["O", 0.416, 0.6637, 0.7255], ["O", 0.7733, 0.0159, 0.535], ["O", 0.3562, 0.6742, 0.5002], ["O", 0.7782, 0.5194, 0.5368], ["O", 0.5827, 0.9011, 0.599], ["Al", 0.4839, 0.6006, 0.5228], ["O", 0.3114, 0.1077, 0.8655], ["O", 0.897, 0.6218, 0.6816], ["O", 0.8415, 0.811, 0.4681], ["O", 0.6145, 0.1748, 0.5628], ["O", 0.3715, 0.5805, 0.5735], ["O", 0.4703, 0.4529, 0.5005], ["O", 0.9532, 0.4114, 0.8119], ["Al", 0.94, 0.3911, 0.9317], ["Al", 0.3726, 0.1922, 0.9117], ["O", 0.9852, 0.0643, 0.8976], ["Er", 0.2322, 0.7334, 0.688], ["O", 0.3445, 0.3375, 0.8925], ["O", 0.8319, 0.1733, 0.7005], ["O", 0.8142, 0.2303, 0.8229], ["Al", 0.2683, 0.717, 0.5469], ["O", 0.9789, 0.853, 0.5546], ["Al", 0.537, 0.6594, 0.9129], ["O", 0.8464, 0.2991, 0.9017], ["O", 0.4181, 0.3867, 0.7096], ["O", 0.1543, 0.0188, 0.5603], ["O", 0.2521, 0.8966, 0.7231], ["O", 0.0976, 0.741, 0.6428], ["O", 0.709, 0.0278, 0.67], ["Al", 0.0312, 0.0642, 0.7617], ["O", 0.6953, 0.4305, 0.8241], ["O", 0.1496, 0.2252, 0.6071], ["O", 0.0588, 0.0383, 0.7051], ["O", 0.7319, 0.058, 0.8749], ["O", 0.8837, 0.9625, 0.751], ["O", 0.5976, 0.1251, 0.8159], ["O", 0.2888, 0.0844, 0.9456], ["Al", 0.6452, 0.9245, 0.5495], ["O", 0.5966, 0.6282, 0.4729], ["O", 0.1302, 0.1371, 0.4589], ["O", 0.1304, 0.5934, 0.4723], ["O", 0.6477, 0.6241, 0.9536], ["Al", 0.4817, 0.3973, 0.6594], ["O", 0.993, 0.4305, 0.4933], ["O", 0.5625, 0.2509, 0.6607], ["O", 0.1846, 0.5036, 0.6399], ["O", 0.3285, 0.8995, 0.9829], ["Al", 0.1274, 0.7144, 0.795], ["O", 0.1898, 0.0515, 0.7848], ["Er", 0.3206, 0.9301, 0.8997], ["O", 0.9853, 0.9772, 0.49], ["O", 0.6127, 0.1507, 0.4621], ["O", 0.8334, 0.4916, 0.9545], ["Al", 0.4872, 0.1216, 0.777], ["O", 0.3806, 0.2376, 0.7872], ["O", 0.2318, 0.4184, 0.5434], ["Al", 0.3521, 0.3783, 0.7587], ["Al", 0.4603, 0.6813, 0.6028], ["Al", 0.3434, 0.3522, 0.5122], ["Al", 0.5759, 0.0546, 0.8661], ["O", 0.6437, 0.7138, 0.875], ["Al", 0.5918, 0.8171, 0.8341], ["Al", 0.3779, 0.9197, 0.6197], ["O", 0.8567, 0.6695, 0.767], ["Er", 0.2683, 0.477, 0.8578], ["Al", 0.4321, 0.419, 0.9311], ["O", 0.8858, 0.8672, 0.8802], ["O", 0.7312, 0.8516, 0.8073], ["Al", 0.2098, 0.0188, 0.6909], ["Er", 0.0094, 0.585, 0.6211], ["O", 0.166, 0.8864, 0.8718], ["O", 0.4365, 0.5506, 0.8947], ["O", 0.7329, 0.7981, 0.5372], ["O", 0.8663, 0.6077, 0.8614], ["O", 0.7779, 0.3571, 0.7394], ["O", 0.6288, 0.1295, 0.985], ["Al", 0.7614, 0.1725, 0.5468], ["O", 0.8845, 0.8727, 0.6619], ["O", 0.4307, 0.2766, 0.9609], ["O", 0.5067, 0.9167, 0.8641], ["O", 0.2814, 0.7647, 0.7942], ["O", 0.5219, 0.5525, 0.6494], ["Er", 0.0416, 0.9103, 0.6175], ["O", 0.9965, 0.3145, 0.6627], ["O", 0.1579, 0.2929, 0.8236], ["O", 0.7812, 0.964, 0.9564], ["O", 0.3804, 0.0607, 0.5912], ["Er", 0.7801, 0.0551, 0.8024], ["Al", 0.2883, 0.923, 0.7757], ["Al", 0.8789, 0.0265, 0.6794], ["O", 0.5225, 0.9883, 0.5149], ["Al", 0.4782, 0.1173, 0.5519], ["O", 0.9468, 0.0785, 0.6299], ["O", 0.0442, 0.4411, 0.8928], ["O", 0.1961, 0.8158, 0.5052], ["Al", 0.7364, 0.6511, 0.5614], ["O", 0.8183, 0.6735, 0.6079], ["O", 0.7909, 0.2745, 0.5015], ["O", 0.9665, 0.7574, 0.9534]]}, "definitions": "The barrier for holes is the channel's valence edge less the insulator's, and that for electrons is the insulator's conduction edge less the channel's. By our own rule, the glass's valence edge passes over one filled level for every 20 anions, which in oxides usually puts it 0.2 to 0.7 eV under the highest, and with nitrogen can put it further. Its conduction edge passes over up to as many empty levels that are spread over fewer than ten atoms.", "run_times": ["r²SCAN and HSE06 on the channel's crystal in our DFT code (8 atoms): 227 s on 16 vCPUs (AMD EPYC).", "melt, quench and vibrations of the glass with PET-MAD, 6 runs (115 atoms): 2,138 to 3,420 s each on 4 vCPUs (AMD EPYC).", "r²SCAN relaxation of the glass in our DFT code, 6 runs (115 atoms): 118 to 234 s each on 16 vCPUs (AMD EPYC, Intel Xeon).", "levels of the glass in our DFT code, once with HSE06 and twice with dielectric-dependent PBE0, 6 runs (115 atoms): 159 to 412 s each on 16 vCPUs (AMD EPYC, Intel Xeon).", "melt and quench of the insulator on the channel with PET-MAD, 10 runs (244 atoms): 983 to 1,603 s each on 16 vCPUs (AMD EPYC, Intel Xeon).", "r²SCAN relaxation of the stack in our DFT code, 10 runs (244 atoms): 220 to 540 s each on 16 vCPUs (AMD EPYC, Intel Xeon)."]}